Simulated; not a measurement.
{"series": "Core levels of the products of the adsorption of compounds of Hf on hydroxylated monoclinic ZrO₂(-111), with 4.5 bridging OH per nm²", "what_changes": "the ligands", "about": "These values are gathered from the members' own records, and the series may have further members that aren't given here. A pair of members is compared in the methods that have both. The methods disagree on it if two put it in opposite orders, each by more than any stated margin, and it's otherwise too close to tell if one is within that margin. Signs are counted likewise. A percentage is null where the mean size is within the margin. Agreement between methods doesn't show that they're right.", "quantities": [{"quantity": "Hf 4f7/2 binding energy from the clean face's vacuum level, in eV", "methods_and_checks": ["Plane-wave PAW DFT in VASP 6.6.1, as the difference of total energies with and without a core hole, corrected on a surface for the hole's periodic images. Each functional takes the same structure, which r²SCAN+rVV10 in our DFT code relaxed, mostly from a learned potential's proposal. Each element's binding energies are tied to one measured line, so the functionals' agreement on their size shows little, and it's their changes between members that test them. The runs have a frozen core, and on our test molecules r²SCAN's 2p shifts of Al, Si, P and S were on average 6 to 7% larger than all-electron PySCF's, by up to 0.6 eV, and some metals' were off by as large a share or more. A small shift whose initial- and final-state parts nearly cancel can be off by a larger one. A member with unlike atoms of an element gives the sort that its note names. Unless the quantity names an element, that atom can be of another element from one member to the next, as the one that binds comes first. Outside metals each face has its own zero, its vacuum level, so a change of binding energy between faces includes that of their potentials, and spectra wouldn't show it as it stands. Members can differ in their site and coverage, and their own records have the known errors."], "members": [{"member": "HfCp2Cl2", "note": "4f7/2 of Hf in C10H10ClHf, bonded to Cl and 10 C, and to O of the surface; its sort is unchecked against measurements", "r²SCAN": 21.57, "HSE06": 21.47, "PBEsol": 21.28}, {"member": "HfCp(NMe2)3", "note": "4f7/2 of Hf in C11H24HfN3, bonded to 3 N and 5 C, and to O of the surface; its sort is unchecked against measurements", "r²SCAN": 20.53, "HSE06": 20.48, "PBEsol": 20.19}, {"member": "Hf(NEtMe)4", "note": "4f7/2 of Hf in C12H33HfN4, bonded to 4 N, and to 2 O of the surface; its own record has a doubt; its sort is unchecked against measurements", "r²SCAN": 20.69, "HSE06": 20.71, "PBEsol": 20.35}, {"member": "Hf(NEt2)4", "note": "4f7/2 of Hf in C16H41HfN4, bonded to 4 N, and to O of the surface; its sort is unchecked against measurements", "r²SCAN": 20.07, "HSE06": 20.07, "PBEsol": 19.73}], "agreement": {"margin": 0.1, "all methods": {"on_each_member's_sign": {"agree": 4, "disagree": 0}, "on_each_pair's_order": {"agree": 6, "disagree": 0}}, "HSE06 against r²SCAN": {"on_each_member's_sign": {"agree": 4, "disagree": 0}, "on_each_pair's_order": {"agree": 6, "disagree": 0}, "mean_difference": -0.0325, "mean_absolute_difference_as_percent_of_the_mean_size": 0.2, "mean_absolute_difference_in_changes_between_members_as_percent_of_their_mean_size": 8.8}, "PBEsol against r²SCAN": {"on_each_member's_sign": {"agree": 4, "disagree": 0}, "on_each_pair's_order": {"agree": 6, "disagree": 0}, "mean_difference": -0.327, "mean_absolute_difference_as_percent_of_the_mean_size": 1.6, "mean_absolute_difference_in_changes_between_members_as_percent_of_their_mean_size": 3.2}}}, {"quantity": "shift of the named atom's line from the free molecule's, in eV", "methods_and_checks": ["Plane-wave PAW DFT in VASP 6.6.1, as the difference of total energies with and without a core hole, corrected on a surface for the hole's periodic images. Each functional takes the same structure, which r²SCAN+rVV10 in our DFT code relaxed, mostly from a learned potential's proposal. Each element's binding energies are tied to one measured line, so the functionals' agreement on their size shows little, and it's their changes between members that test them. The runs have a frozen core, and on our test molecules r²SCAN's 2p shifts of Al, Si, P and S were on average 6 to 7% larger than all-electron PySCF's, by up to 0.6 eV, and some metals' were off by as large a share or more. A small shift whose initial- and final-state parts nearly cancel can be off by a larger one. A member with unlike atoms of an element gives the sort that its note names. Unless the quantity names an element, that atom can be of another element from one member to the next, as the one that binds comes first. Outside metals each face has its own zero, its vacuum level, so a change of binding energy between faces includes that of their potentials, and spectra wouldn't show it as it stands. Members can differ in their site and coverage, and their own records have the known errors."], "members": [{"member": "HfCp2Cl2", "note": "4f7/2 of Hf in C10H10ClHf, bonded to Cl and 10 C, and to O of the surface; counted from free HfCp2Cl2's Hf bonded to 2 Cl and 10 C; its sort is unchecked against measurements", "r²SCAN": -0.64, "HSE06": -0.61, "PBEsol": -0.67}, {"member": "HfCp(NMe2)3", "note": "4f7/2 of Hf in C11H24HfN3, bonded to 3 N and 5 C, and to O of the surface; counted from free HfCp(NMe2)3's Hf bonded to 3 N and 5 C; its sort is unchecked against measurements", "r²SCAN": 0.08, "HSE06": 0.09, "PBEsol": 0.02}, {"member": "Hf(NEtMe)4", "note": "4f7/2 of Hf in C12H33HfN4, bonded to 4 N, and to 2 O of the surface; counted from free Hf(NEtMe)4's Hf bonded to 4 N; its own record has a doubt; its sort is unchecked against measurements", "r²SCAN": 0.56, "HSE06": 0.58, "PBEsol": 0.49}, {"member": "Hf(NEt2)4", "note": "4f7/2 of Hf in C16H41HfN4, bonded to 4 N, and to O of the surface; counted from free Hf(NEt2)4's Hf bonded to 4 N; its sort is unchecked against measurements", "r²SCAN": 0.02, "HSE06": 0.02, "PBEsol": -0.05}], "agreement": {"margin": 0.1, "all methods": {"on_each_member's_sign": {"agree": 2, "disagree": 0, "too_close_to_tell": 2}, "on_each_pair's_order": {"agree": 5, "disagree": 0, "too_close_to_tell": 1}}, "HSE06 against r²SCAN": {"on_each_member's_sign": {"agree": 2, "disagree": 0, "too_close_to_tell": 2}, "on_each_pair's_order": {"agree": 5, "disagree": 0, "too_close_to_tell": 1}, "mean_difference": 0.015, "mean_absolute_difference_as_percent_of_the_mean_size": 4.6, "mean_absolute_difference_in_changes_between_members_as_percent_of_their_mean_size": 2.7}, "PBEsol against r²SCAN": {"on_each_member's_sign": {"agree": 2, "disagree": 0, "too_close_to_tell": 2}, "on_each_pair's_order": {"agree": 5, "disagree": 0, "too_close_to_tell": 1}, "mean_difference": -0.0575, "mean_absolute_difference_as_percent_of_the_mean_size": 17.7, "mean_absolute_difference_in_changes_between_members_as_percent_of_their_mean_size": 3.6}}}, {"quantity": "C 1s binding energy from the clean face's vacuum level, in eV", "methods_and_checks": ["Plane-wave PAW DFT in VASP 6.6.1, as the difference of total energies with and without a core hole, corrected on a surface for the hole's periodic images. Each functional takes the same structure, which r²SCAN+rVV10 in our DFT code relaxed, mostly from a learned potential's proposal. Each element's binding energies are tied to one measured line, so the functionals' agreement on their size shows little, and it's their changes between members that test them. The runs have a frozen core, and on our test molecules r²SCAN's 2p shifts of Al, Si, P and S were on average 6 to 7% larger than all-electron PySCF's, by up to 0.6 eV, and some metals' were off by as large a share or more. A small shift whose initial- and final-state parts nearly cancel can be off by a larger one. A member with unlike atoms of an element gives the sort that its note names. Unless the quantity names an element, that atom can be of another element from one member to the next, as the one that binds comes first. Outside metals each face has its own zero, its vacuum level, so a change of binding energy between faces includes that of their potentials, and spectra wouldn't show it as it stands. Members can differ in their site and coverage, and their own records have the known errors."], "members": [{"member": "HfCp2Cl2", "note": "1s of C in C10H10ClHf, bonded to H, 2 C and Hf; its sort is unchecked against measurements", "r²SCAN": 289.94, "HSE06": 290.04, "PBEsol": 289.98}, {"member": "HfCp(NMe2)3", "note": "1s of C in C11H24HfN3, bonded to 3 H and N; its sort is unchecked against measurements", "r²SCAN": 290.05, "HSE06": 290.06, "PBEsol": 290.0}, {"member": "Hf(NEtMe)4", "note": "1s of C in C12H33HfN4, bonded to 2 H, N and C; its own record has a doubt; its sort is unchecked against measurements", "r²SCAN": 290.36, "HSE06": 290.4, "PBEsol": 290.39}, {"member": "Hf(NEt2)4", "note": "1s of C in C16H41HfN4, bonded to 2 H, N and C; its sort is unchecked against measurements", "r²SCAN": 290.3, "HSE06": 290.32, "PBEsol": 290.28}], "agreement": {"margin": 0.1, "all methods": {"on_each_member's_sign": {"agree": 4, "disagree": 0}, "on_each_pair's_order": {"agree": 4, "disagree": 0, "too_close_to_tell": 2}}, "HSE06 against r²SCAN": {"on_each_member's_sign": {"agree": 4, "disagree": 0}, "on_each_pair's_order": {"agree": 4, "disagree": 0, "too_close_to_tell": 2}, "mean_difference": 0.0425, "mean_absolute_difference_as_percent_of_the_mean_size": 0.0, "mean_absolute_difference_in_changes_between_members_as_percent_of_their_mean_size": 19.2}, "PBEsol against r²SCAN": {"on_each_member's_sign": {"agree": 4, "disagree": 0}, "on_each_pair's_order": {"agree": 4, "disagree": 0, "too_close_to_tell": 2}, "mean_difference": 0.0, "mean_absolute_difference_as_percent_of_the_mean_size": 0.0, "mean_absolute_difference_in_changes_between_members_as_percent_of_their_mean_size": 21.2}}}, {"quantity": "shift from the substrate's own line, of a surface atom that the species has changed, in eV", "methods_and_checks": ["Plane-wave PAW DFT in VASP 6.6.1, as the difference of total energies with and without a core hole, corrected on a surface for the hole's periodic images. Each functional takes the same structure, which r²SCAN+rVV10 in our DFT code relaxed, mostly from a learned potential's proposal. Each element's binding energies are tied to one measured line, so the functionals' agreement on their size shows little, and it's their changes between members that test them. The runs have a frozen core, and on our test molecules r²SCAN's 2p shifts of Al, Si, P and S were on average 6 to 7% larger than all-electron PySCF's, by up to 0.6 eV, and some metals' were off by as large a share or more. A small shift whose initial- and final-state parts nearly cancel can be off by a larger one. A member with unlike atoms of an element gives the sort that its note names. Unless the quantity names an element, that atom can be of another element from one member to the next, as the one that binds comes first. Outside metals each face has its own zero, its vacuum level, so a change of binding energy between faces includes that of their potentials, and spectra wouldn't show it as it stands. Members can differ in their site and coverage, and their own records have the known errors."], "members": [{"member": "HfCp2Cl2", "note": "3d5/2 of surface Zr bonded to 6 O, and to Cl of the species; its sort is unchecked against measurements", "r²SCAN": 0.1, "HSE06": 0.11, "PBEsol": 0.09}, {"member": "HfCp(NMe2)3", "note": "1s of surface O bonded to H and Zr, and to Hf of the species; its sort is unchecked against measurements", "r²SCAN": 1.48, "HSE06": 1.48, "PBEsol": 1.32}, {"member": "Hf(NEtMe)4", "note": "3d5/2 of surface Zr bonded to 6 O, and to N of the species; its own record has a doubt; its sort is unchecked against measurements", "r²SCAN": 0.11, "HSE06": 0.15, "PBEsol": 0.09}, {"member": "Hf(NEt2)4", "note": "1s of surface O bonded to H and Zr, and to Hf of the species; its sort is unchecked against measurements", "r²SCAN": 0.94, "HSE06": 0.95, "PBEsol": 0.79}], "agreement": {"margin": 0.1, "all methods": {"on_each_member's_sign": {"agree": 2, "disagree": 0, "too_close_to_tell": 2}, "on_each_pair's_order": {"agree": 5, "disagree": 0, "too_close_to_tell": 1}}, "HSE06 against r²SCAN": {"on_each_member's_sign": {"agree": 3, "disagree": 0, "too_close_to_tell": 1}, "on_each_pair's_order": {"agree": 5, "disagree": 0, "too_close_to_tell": 1}, "mean_difference": 0.015, "mean_absolute_difference_as_percent_of_the_mean_size": 2.3, "mean_absolute_difference_in_changes_between_members_as_percent_of_their_mean_size": 2.4}, "PBEsol against r²SCAN": {"on_each_member's_sign": {"agree": 2, "disagree": 0, "too_close_to_tell": 2}, "on_each_pair's_order": {"agree": 5, "disagree": 0, "too_close_to_tell": 1}, "mean_difference": -0.085, "mean_absolute_difference_as_percent_of_the_mean_size": 12.9, "mean_absolute_difference_in_changes_between_members_as_percent_of_their_mean_size": 11.7}}}, {"quantity": "N 1s binding energy from the clean face's vacuum level, in eV", "methods_and_checks": ["Plane-wave PAW DFT in VASP 6.6.1, as the difference of total energies with and without a core hole, corrected on a surface for the hole's periodic images. Each functional takes the same structure, which r²SCAN+rVV10 in our DFT code relaxed, mostly from a learned potential's proposal. Each element's binding energies are tied to one measured line, so the functionals' agreement on their size shows little, and it's their changes between members that test them. The runs have a frozen core, and on our test molecules r²SCAN's 2p shifts of Al, Si, P and S were on average 6 to 7% larger than all-electron PySCF's, by up to 0.6 eV, and some metals' were off by as large a share or more. A small shift whose initial- and final-state parts nearly cancel can be off by a larger one. A member with unlike atoms of an element gives the sort that its note names. Unless the quantity names an element, that atom can be of another element from one member to the next, as the one that binds comes first. Outside metals each face has its own zero, its vacuum level, so a change of binding energy between faces includes that of their potentials, and spectra wouldn't show it as it stands. Members can differ in their site and coverage, and their own records have the known errors."], "members": [{"member": "HfCp(NMe2)3", "note": "1s of N in C11H24HfN3, bonded to 2 C and Hf; the mean of 1 at 402.02 and 1 at 402.43 in r²SCAN; its sort is unchecked against measurements", "r²SCAN": 402.23, "HSE06": 402.25, "PBEsol": 402.4}, {"member": "Hf(NEtMe)4", "note": "1s of N in C12H33HfN4, bonded to 2 C and Hf, and to Zr of the surface; its own record has a doubt; its sort is unchecked against measurements", "r²SCAN": 402.52, "HSE06": 402.61, "PBEsol": 402.68}, {"member": "Hf(NEt2)4", "note": "1s of N in C16H41HfN4, bonded to H, 2 C and Hf; its sort is unchecked against measurements", "r²SCAN": 404.02, "HSE06": 404.1, "PBEsol": 404.07}], "agreement": {"margin": 0.1, "all methods": {"on_each_member's_sign": {"agree": 3, "disagree": 0}, "on_each_pair's_order": {"agree": 3, "disagree": 0}}, "HSE06 against r²SCAN": {"on_each_member's_sign": {"agree": 3, "disagree": 0}, "on_each_pair's_order": {"agree": 3, "disagree": 0}, "mean_difference": 0.0633, "mean_absolute_difference_as_percent_of_the_mean_size": 0.0, "mean_absolute_difference_in_changes_between_members_as_percent_of_their_mean_size": 3.9}, "PBEsol against r²SCAN": {"on_each_member's_sign": {"agree": 3, "disagree": 0}, "on_each_pair's_order": {"agree": 3, "disagree": 0}, "mean_difference": 0.127, "mean_absolute_difference_as_percent_of_the_mean_size": 0.0, "mean_absolute_difference_in_changes_between_members_as_percent_of_their_mean_size": 6.7}}}]}